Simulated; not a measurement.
{"formula": "LiTl3Pu2S6", "space_group": "C2/m", "property": "effective masses", "method": {"name": "r²SCAN+rVV10 without spin–orbit coupling or phonons, as the bare bands' conductivity masses, averaged over each edge's carriers at 300 K", "program": "The DFT code and BoltzTraP2 26.3.1", "known_error": "We have no test on magnets or on bands as narrow as its electrons', whose masses depend strongly on the functional, and whose real carriers often hop as small polarons."}, "notes": ["A carrier's mass is the harmonic mean over directions.", "The distance to the next band is the least at one k-point, among the states within 0.1 eV of the edge.", "The moments are held in their order, which a real crystal may have lost at 300 K. Another order, even of nearly the same energy, can halve or double a heavy mass.", "Values are capped at 50 mₑ. A heavier mass is only rough, and the interpolation's noise can make it far too light.", "In reality an actinide's 5f bands are much changed by spin–orbit coupling and by correlation, which are left out, so the figures for any edge that is made of them are only a rough guide.", "The remaining notes are on the crystal's structure and ground state.", "A partly filled 5f shell has several states in r²SCAN, and a calculation can end in one that is up to 0.1 eV per atom above the lowest, with another gap and another ranking of the magnetic orders.", "r²SCAN puts the filled 5f levels of plutonium too high and the empty ones too low, so the real gap may be much wider than r²SCAN's.", "r²SCAN+rVV10 can choose the wrong magnetic order, or give one to a crystal that really has none."], "caution": "Some of these results are doubtful; see the notes after them.", "structure": {"cell": {"a": 6.814, "b": 12.056, "c": 7.707, "beta": 107.36}, "sites": [["Li", "2a", 0, 0, 0], ["Tl", "2d", 0, 0.5, 0.5], ["Tl", "4h", 0, 0.1599, 0.5], ["Pu", "4g", 0, 0.3338, 0], ["S", "4i", 0.2764, 0, 0.808], ["S", "8j", 0.241, 0.1746, 0.203]], "relaxed_in": "r²SCAN+rVV10", "starting_structure": "a calculated one from the Alexandria database"}, "values": {"electron_mass_mₑ": 11, "electron_masses_by_direction_mₑ": {"at 9° from a": 3.9, "at 9° from the normal to the ab plane": 41, "along b": "over 50"}, "electron_density_of_states_mass_mₑ": 9.8, "effective_density_of_conduction_states_at_300_K_per_cm3": 7.7e+20, "distance_to_the_next_conduction_band_of_its_spin_eV": 0.03, "hole_mass_mₑ": 1.7, "hole_masses_by_direction_mₑ": {"at 5° from [10−1]": 0.69, "at 13° from [101]": 3.3, "along b": 50}, "hole_density_of_states_mass_mₑ": 2.5, "effective_density_of_valence_states_at_300_K_per_cm3": 1e+20, "distance_to_the_next_valence_band_of_its_spin_eV": 0.24}, "ground_state": {"method": "r²SCAN+rVV10", "program": "dft", "energy_above_hull_meV_per_atom": 18, "magnetic_order": "antiferromagnetic"}, "notes_on_the_results": {"notes": ["Electrons: 3.87 mₑ at 9° from a, 40.6 at 9° from the normal to the ab plane and 660 along b, with a harmonic mean of 10.6. Their density-of-states mass, with all bands and valleys, is 9.80 mₑ. At the edge's own wavevector, the next band of its spin lies 0.07 eV higher. Among the states within 0.1 eV of the edge, that vertical distance falls to about 0.03 eV.", "The gap of these bands, 0.47 eV, is well under HSE06's, 1.22, so their edges may be other states than the real ones, or have other shapes.", "The magnetic cell is twice as large as the crystal's primitive cell. That folds the bands, so the next band can be the same one, brought from another wavevector.", "The remaining notes are on the crystal's structure and ground state.", "The ground state's moments on plutonium are the spins alone, without the orbital moments that spin–orbit coupling brings. The real moments on plutonium, and their order, may be quite different, or they may vanish."]}, "run_times": {"this_property": ["r²SCAN+rVV10 single point with band energies, 5 runs (24 atoms, 90 k-points, spin-polarised): from 2.4 min (bands at 32 k-points) to 7.1 min (bands at 320 k-points) on 16 vCPUs (Intel Xeon), summing to 25 min.", "BoltzTraP2, band interpolation and Boltzmann transport (24 atoms, 18 bands, 472 irreducible k-points): 7 s on 4 vCPUs (AMD EPYC).", "Together these used 6.8 vCPU-hours."]}}